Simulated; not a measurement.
{"formula": "MgGa2Te3Se", "space_group": "P1", "property": "refractive index and optical absorption", "method": {"name": "r²SCAN+rVV10 by independent particles, moved to HSE06's gap, without excitons, local fields, phonons or spin–orbit coupling", "program": "dft", "known_error": "In our tests on 54 crystals with direct gaps over 1.2 eV, it missed the refractive index measured below the gap by 3% on average, while Abbe numbers were about a quarter too high, and absorption near the edge was often only half the measured."}, "notes": ["If p, d or f levels of Te form a band edge, spin–orbit coupling mixes them, which can shrink the spread between polarisations.", "The onsets share the error of HSE06's gap. In our tests on 150 semiconductors to which it gave 1 to 4 eV, HSE06 missed the measured gap by 0.3 eV on average, and was up to about 1 eV too narrow in ionic ones.", "The remaining notes are on the crystal's structure and ground state.", "The gap in r²SCAN+rVV10 is typically 20 to 30% too narrow, by our tests.", "With spin–orbit coupling a gap in r²SCAN+rVV10 is usually too narrow, so it needn't be nearer the real one than the gap without."], "caution": "Some of these results are doubtful; see the notes after them.", "values": {"refractive_index_at_long_wavelengths": 2.72, "electronic_permittivity": 7.42, "refractive_index_at_589_nm": 3.07, "refractive_index_at_589_nm_by_polarisation": {"at 42° from b": 2.99, "at 42° from a": 3.08, "at 39° from c": 3.13}, "birefringence_at_long_wavelengths": 0.06, "birefringence_at_589_nm": 0.145, "abbe_number": null, "onset_of_direct_absorption_at_1_per_μm_eV": 2.48, "onset_above_band_gap_eV": 0.12, "onset_of_direct_absorption_at_10_per_μm_eV": 2.8, "direct_absorption_at_589_nm_per_μm": 0, "efficiency_of_an_ideal_solar_cell_0.5_μm_thick_by_direct_absorption_percent": 12.2}, "structure": {"cell": {"a": 6.035, "b": 6.106, "c": 7.112, "alpha": 115.06, "beta": 113.86, "gamma": 91.01}, "sites": [["Mg", "1a", 0, 0, 0], ["Ga", "1a", 0.5273, 0.5286, 0.0087], ["Ga", "1a", 0.7612, 0.2862, 0.5197], ["Te", "1a", 0.1496, 0.1425, 0.7354], ["Te", "1a", 0.4024, 0.8855, 0.2875], ["Te", "1a", 0.9106, 0.4336, 0.2848], ["Se", "1a", 0.621, 0.6266, 0.7463]], "relaxed_in": "r²SCAN+rVV10", "starting_structure": "a calculated one from the Open Quantum Materials Database"}, "ground_state": {"method": "r²SCAN+rVV10", "program": "dft", "energy_above_hull_meV_per_atom": 43, "magnetic_order": "none"}, "notes_on_the_results": {"notes": ["Every transition is moved up by 0.36 eV, which makes the least direct gap 2.44 eV, as in HSE06. The band gap in HSE06 is 2.37 eV, and without phonons nothing is absorbed between the two.", "The transition across r²SCAN+rVV10's least direct gap, at Γ, is allowed: its Kane energy 2|p|²/m is 6.90 eV, as a mean over polarisations. That is summed over the 2 transitions within about 0.03 eV of the lowest.", "Some polarisation reaches 1 per μm at 2.45 eV, and at 2.65 eV all of them do, a spread of 0.20 eV. The first polarisation lies at 36° from c and the last at 51° from b, 84° apart.", "Up to 9 eV, the mean ε₂, smoothed, has peaks of 8.4 at 3.2 eV and 12 at 5.5 eV.", "The mean index rises by 0.4736 from 656 to 486 nm, for an Abbe number of 4.4, which doesn't count, since the crystal absorbs at or near those wavelengths.", "Sunlight (AM1.5G) offers 7.9 mA/cm² above the band gap of 2.37 eV, of which a film 500 nm thick on a mirror, with no reflection at its front, absorbs 6.4 by direct transitions. With only the radiative loss of a perfect absorber with that gap, a film's efficiency would be 12.2%.", "Spin–orbit coupling, which is left out, narrows the least direct gap by 0.26 eV, and may move the onsets by as much."]}, "run_times": {"this_property": ["HSE06 single point with band energies (7 atoms, 48 k-points, bands at 6 k-points): 31 s on 16 vCPUs (AMD EPYC).", "r²SCAN+rVV10 single point with independent-particle optics, 2 runs (7 atoms, 100 k-points): 46 s (1 k-point for the optics, 14 empty bands) and 6.8 min (38 empty bands) on 4 vCPUs (AMD EPYC).", "Together these used 38 vCPU-minutes."]}}